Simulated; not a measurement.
{"formula": "YRu2SiC", "space_group": "Cmcm", "property": "orbital make-up of the electronic states", "method": {"name": "r²SCAN, with Löwdin's projections of the states", "program": "our DFT code", "known_error": "In our tests on 61 crystals, our DFT code and VASP agreed within 0.05 eV on a centre and 1 point on a share nine times in ten, but another choice of orbitals often changes a share by 10 to 60% of itself, and typically moves a centre by 0.1 eV, or by 0.3 for an early metal's d and 0.7 for a metal's p."}, "notes": ["Our DFT code projects the states on free atoms' orbitals, made orthogonal by Löwdin's method, and our own script averages over energy, so counts and shares are approximate.", "A shell's centre is the mean energy of the middle 80% of its filled states, over all its element's atoms, and its marks are the means around their 10% and 90% points. Its count includes its share of the bonds, so a formally empty shell has one too.", "Energies are from the Fermi level, and states are counted down to −12 eV, or −17 for Y 4d, Si 3p and C 2p. A shell may have gaps between its marks, so its centre is a mean and needn't be a level. Weight in a distant band can pull a mark far out, and the centre too.", "Densities of states are of both spins, and are converged to about 5%, except beside narrow peaks and in dips. Those at the Fermi level are averaged over about 0.1 eV, so beside a steep edge they take in its tail.", "The rest of the states lies in shells that aren't named, such as most elements' outer s, or in no orbital, as between the atoms. Most metals' empty p shells aren't projected on, so their neighbours' counts and shares take in part of that weight.", "The d shell of Y is wide enough to take in part of the neighbours' states, so its weight in the filled states and at the Fermi level can be too high."], "structure": {"cell": {"a": 3.803, "b": 11.051, "c": 7.113}, "sites": [["Y", "4c", 0, 0.4522, 0.25], ["Ru", "8f", 0, 0.164, 0.0568], ["Si", "4c", 0, 0.7305, 0.25], ["C", "4a", 0, 0, 0]], "relaxed_in": "r²SCAN", "starting_structure": "a calculated one from the Materials Project"}, "values": {"filled_shells": {"Y 4d": {"electrons_per_atom": 2.0, "centre_eV": null, "lower_mark_eV": null, "upper_mark_eV": -0.4}, "Ru 4d": {"electrons_per_atom": 7.3, "centre_eV": -3.04, "lower_mark_eV": -5.9, "upper_mark_eV": -0.6}, "Si 3p": {"electrons_per_atom": 2.8, "centre_eV": -3.73, "lower_mark_eV": -5.5, "upper_mark_eV": -1.1}, "C 2p": {"electrons_per_atom": 3.0, "centre_eV": -4.39, "lower_mark_eV": -5.6, "upper_mark_eV": -1.8}}, "states_at_the_fermi_level_per_eV_per_atom": 0.45, "mean_states_per_eV_per_atom_in_ranges_from_the_fermi_level": {"−1.5 to 0 eV": 0.68, "−0.3 to 0 eV": 0.55, "0 to 0.3 eV": 0.45, "0 to 1.5 eV": 0.33}, "shares_at_the_fermi_level_percent": {"Ru 4d": 61, "Y 4d": 18, "Si 3p": 7, "C 2p": 6, "the rest": 8}, "states_at_the_fermi_level_per_eV_per_atom_of_its_element": {"Y 4d": 0.41, "Ru 4d": 0.68, "Si 3p": 0.17, "C 2p": 0.14}}, "ground_state": {"method": "r²SCAN", "program": "our DFT code", "energy_above_hull_meV_per_atom": 0, "magnetic_order": "none"}, "notes_on_the_results": {"notes": ["Part of Y 4d lies far down, among the s bands, which pull its lower mark down to −8.9 eV, and can pull its centre too, which comes out at −3.06 eV, so neither is given as a value.", "Within 1.5 eV of the Fermi level the density of states, per eV and atom and averaged over about 0.1 eV, is highest (1.05) at −0.40 eV. It stays above half of that from −0.62 to −0.12 eV. Within 1.5 eV of the Fermi level it is lowest (0.24) at +0.90 eV."]}, "run_times": {"this_property": ["Our DFT code, r²SCAN single point with density of states (10 atoms, 500 k-points, 2,916-point k-mesh for the density of states): 29 s on 16 vCPUs (AMD EPYC)."]}}